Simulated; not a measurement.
{"formula": "SrMoNiP2", "space_group": "I-4m2", "property": "orbital make-up of the electronic states", "method": {"name": "r²SCAN, with Löwdin's projections of the states", "program": "our DFT code", "known_error": "In our tests on 61 crystals, our DFT code and VASP agreed within 0.05 eV on a centre and 1 point on a share nine times in ten, but another choice of orbitals often changes a share by 10 to 60% of itself, and typically moves a centre by 0.1 eV, or by 0.3 for an early metal's d and 0.7 for a metal's p."}, "notes": ["Our DFT code projects the states on free atoms' orbitals, made orthogonal by Löwdin's method, and our own script averages over energy, so counts and shares are approximate.", "A shell's centre is the mean energy of the middle 80% of its filled states, over all its element's atoms, and its marks are the means around their 10% and 90% points. Its count includes its share of the bonds, so a formally empty shell has one too.", "Energies are from the Fermi level, and states are counted down to −12 eV, or −17 for Mo 4d and P 3p. A shell may have gaps between its marks, so its centre is a mean and needn't be a level. Weight in a distant band can pull a mark far out, and the centre too.", "Densities of states are of both spins, and are converged to about 5%, except beside narrow peaks and in dips. Those at the Fermi level are averaged over about 0.1 eV, so beside a steep edge they take in its tail.", "The rest of the states lies in shells that aren't named, such as most elements' outer s, or in no orbital, as between the atoms. Most metals' empty p shells aren't projected on, so their neighbours' counts and shares take in part of that weight.", "The empty d shell of Sr is projected on for the shares, and not for the counts.", "The d shell of Sr is wide enough to take in part of the neighbours' states, so its weight at the Fermi level can be too high."], "structure": {"cell": {"a": 3.915, "c": 12.121}, "sites": [["Sr", "2a", 0, 0, 0], ["Mo", "2c", 0, 0.5, 0.25], ["Ni", "2d", 0, 0.5, 0.75], ["P", "4e", 0, 0, 0.3543]], "relaxed_in": "r²SCAN", "starting_structure": "a calculated one from the Alexandria database"}, "values": {"filled_shells": {"Mo 4d": {"electrons_per_atom": 5.6, "centre_eV": -2.84, "lower_mark_eV": -6.9, "upper_mark_eV": -0.3}, "Ni 3d": {"electrons_per_atom": 8.9, "centre_eV": -2.19, "lower_mark_eV": -4.2, "upper_mark_eV": -1.0}, "P 3p": {"electrons_per_atom": 3.9, "centre_eV": -4.1, "lower_mark_eV": -5.6, "upper_mark_eV": -1.8}}, "states_at_the_fermi_level_per_eV_per_atom": 0.38, "mean_states_per_eV_per_atom_in_ranges_from_the_fermi_level": {"−1.5 to 0 eV": 0.7, "−0.3 to 0 eV": 0.51, "0 to 0.3 eV": 0.36, "0 to 1.5 eV": 0.53}, "shares_at_the_fermi_level_percent": {"Mo 4d": 49, "P 3p": 15, "Ni 3d": 15, "Sr 4d": 12, "the rest": 10}, "states_at_the_fermi_level_per_eV_per_atom_of_its_element": {"Sr 4d": 0.22, "Mo 4d": 0.92, "Ni 3d": 0.28, "P 3p": 0.15}}, "ground_state": {"method": "r²SCAN", "program": "our DFT code", "energy_above_hull_meV_per_atom": 24, "magnetic_order": "none"}, "notes_on_the_results": {"notes": ["Within 1.5 eV of the Fermi level the density of states, per eV and atom and averaged over about 0.1 eV, is highest (1.34) at −1.15 eV. It stays above half of that from −1.43 to −0.98 eV. Within 1.5 eV of the Fermi level it is lowest (0.34) at +0.40 eV."]}, "run_times": {"this_property": ["Our DFT code, r²SCAN single point with density of states, 2 runs (5 atoms, 10×10×10 k-mesh, 18×18×18 k-mesh for the density of states): 19 to 21 s each on 16 vCPUs (AMD EPYC).", "Of these, the runs added for the analysis of the shells (methods run: r²SCAN) used 5.1 vCPU-minutes.", "Of these, the runs added for the analysis of the Fermi level (methods run: r²SCAN) used 5.6 vCPU-minutes.", "A calculation may also rest on runs that weren't added for it."]}}